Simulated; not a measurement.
{"formula": "Y6C2PS3", "space_group": "C2/m", "property": "orbital make-up of the electronic states", "method": {"name": "r²SCAN, with Löwdin's projections of the states", "program": "our DFT code", "known_error": "In our tests on 61 crystals, our DFT code and VASP agreed within 0.05 eV on a centre and 1 point on a share nine times in ten, but another choice of orbitals often changes a share by 10 to 60% of itself, and typically moves a centre by 0.1 eV, or by 0.3 for an early metal's d and 0.7 for a metal's p."}, "notes": ["Our DFT code projects the states on free atoms' orbitals, made orthogonal by Löwdin's method, and our own script averages over energy, so counts and shares are approximate.", "A shell's centre is the mean energy of the middle 80% of its filled states, over all its element's atoms, and its marks are the means around their 10% and 90% points. Its count includes its share of the bonds, so a formally empty shell has one too.", "Energies are from the Fermi level, and states are counted down to −17 eV. A shell may have gaps between its marks, so its centre is a mean and needn't be a level. Weight in a distant band can pull a mark far out, and the centre too.", "Densities of states are of both spins, and are converged to about 5%, except beside narrow peaks and in dips. Those at the Fermi level are averaged over about 0.1 eV, so beside a steep edge they take in its tail.", "The rest of the states lies in shells that aren't named, such as most elements' outer s, or in no orbital, as between the atoms. Most metals' empty p shells aren't projected on, so their neighbours' counts and shares take in part of that weight.", "The d shell of Y is wide enough to take in part of the neighbours' states, so its weight in the filled states and at the Fermi level can be too high."], "values": {"filled_shells": {"Y 4d": {"electrons_per_atom": 1.9, "centre_eV": null, "lower_mark_eV": null, "upper_mark_eV": -1.3}, "C 2p": {"electrons_per_atom": 3.4, "centre_eV": -1.95, "lower_mark_eV": -2.8, "upper_mark_eV": -1.6}, "P 3p": {"electrons_per_atom": 4.0, "centre_eV": -3.06, "lower_mark_eV": -4.4, "upper_mark_eV": -2.0}, "S 3p": {"electrons_per_atom": 4.7, "centre_eV": -4.66, "lower_mark_eV": -5.6, "upper_mark_eV": -3.3}}, "states_at_the_fermi_level_per_eV_per_atom": 0.16, "mean_states_per_eV_per_atom_in_ranges_from_the_fermi_level": {"−1.5 to 0 eV": 0.074, "−0.3 to 0 eV": 0.14, "0 to 0.3 eV": 0.2, "0 to 1.5 eV": 0.3}, "shares_at_the_fermi_level_percent": {"Y 4d": 82, "C 2p": 6, "S 3p": 5, "P 3p": 2, "the rest": 4}, "states_at_the_fermi_level_per_eV_per_atom_of_its_element": {"Y 4d": 0.27, "C 2p": 0.061, "P 3p": 0.038, "S 3p": 0.036}}, "structure": {"cell": {"a": 6.604, "b": 11.436, "c": 6.751, "beta": 109.11}, "sites": [["Y", "4i", 0.2818, 0, 0.7807], ["Y", "8j", 0.2486, 0.3222, 0.7798], ["C", "4g", 0, 0.333, 0], ["P", "2a", 0, 0, 0], ["S", "2d", 0, 0.5, 0.5], ["S", "4h", 0, 0.1618, 0.5]], "relaxed_in": "r²SCAN", "starting_structure": "a calculated one from the Alexandria database"}, "ground_state": {"method": "r²SCAN", "program": "our DFT code", "energy_above_hull_meV_per_atom": 9, "magnetic_order": "none"}, "notes_on_the_results": {"notes": ["Part of Y 4d lies far down, among the s bands, which pull its lower mark down to −10.3 eV, and can pull its centre too, which comes out at −3.71 eV, so neither is given as a value.", "Within 1.5 eV of the Fermi level the density of states, per eV and atom and averaged over about 0.1 eV, is highest (0.46) at the lower end of that range. Unaveraged, it is under 0.002, as in a gap or a very light band, from about −1.19 to −0.94 eV."]}, "run_times": {"this_property": ["Our DFT code, r²SCAN single point with density of states (12 atoms, 294 k-points, 1,584-point k-mesh for the density of states): 42 s on 16 vCPUs (AMD EPYC)."]}}